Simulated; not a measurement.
{"formula": "Cu2MgSiSeS3", "space_group": "Cm", "property": "point defect", "of": {"defect": "F on Se's site"}, "method": {"name": "r²SCAN supercell at one k-point, searched from several starting structures in PBEsol, corrected for its size, and set against HSE06's band edges", "program": "VASP 6.6.1, with our DFT code for the band edges and the permittivity, and pydefect 0.10.1 for the correction"}, "notes": ["Charges from +1 to −1 were calculated, in a supercell of 48 atoms whose images lie 10.1 Å apart. There, at one mean-value k-point, away from Γ, VASP relaxed eleven defect structures with PBEsol, and then, with r²SCAN, the best at each charge that the defect held. A relaxation stops, often at its first step in the second functional, once it is predicted to gain under 4 meV more in the first or 8 meV in the second, and that gain is counted. One that runs out of steps may have up to 50 meV left. The size correction (after Kumagai and Oba) uses a static permittivity of 8.4 to 8.6 by axis.", "F₂ is taken as no richer than at 1000 K and 1 bar, and all else is at 0 K.", "The remaining notes are on the crystal's structure and ground state.", "r²SCAN puts Cu's and Ag's filled d levels too high, so such a compound's gap is typically 0.6 to 1.1 eV too narrow, and can close."], "caution": "Some of these results are doubtful; see the notes after them.", "values": {"host_band_gap_eV": 2.69, "stable_charges": [1, -1], "transition_levels": [{"charges": "+1/-1", "above_valence_band_eV": 1.68, "below_conduction_band_eV": 1.01}], "formation_energy_with_fermi_level_at_valence_band_top_eV": {"+1": 0.88, "0": 2.87, "-1": 4.24}, "formation_energy_with_fermi_level_in_mid_gap_eV": 2.22, "growth_for_these_energies": {"favours_the_defect": "most", "chemical_potentials_from_elements_at_0_K_eV": {"F": -4.5, "Se": -0.52}, "in_equilibrium_with": ["the phases into which the crystal would decompose, in its place", "elemental Cu", "solid Cu₃SiS₄ from Alexandria", "solid Cu₃SiSe₄ from OQMD", "solid Mg₂SiS₄ from the Materials Project", "solid MgF₂ from the Materials Project", "solid Cu₅Si₂S₇ (structure by analogy)"]}}, "structure": {"cell": {"a": 7.73, "b": 7.718, "c": 6.441, "beta": 126.28}, "sites": [["Cu", "4b", 0, 0.236, 0], ["Mg", "2a", 0.4921, 0, 0.4727], ["Si", "2a", 0.9837, 0, 0.4826], ["Se", "2a", 0.3494, 0, 0.746], ["S", "2a", 0.8867, 0, 0.7336], ["S", "4b", 0.3639, 0.2769, 0.234]], "relaxed_in": "r²SCAN", "starting_structure": "a calculated one from the Open Quantum Materials Database"}, "ground_state": {"method": "r²SCAN", "program": "our DFT code", "energy_above_hull_meV_per_atom": 15, "magnetic_order": "none"}, "notes_on_the_results": {"notes": ["Aligned by the mean electrostatic potential, HSE06's valence-band top lies 0.72 eV below r²SCAN's, and its conduction-band bottom 0.07 eV above r²SCAN's, whose gap is 1.90 eV with the supercell's settings. Unless it is said below, a deep level stays put while those edges move, so its depth changes by that edge's shift.", "The level (+1/−1) takes more than one electron at once (negative U), and there the charge 0 lies 0.31 eV higher.", "At a charge of +1, it has 1 Si at 1.71 Å and 1 Mg at 2.16 Å, where Se had 1 Si at 2.28 Å, 2 Cu at 2.44 Å and 1 Mg at 2.57 Å (of which 2 Cu are now 3.50 to 3.54 Å away), and lies 0.9 Å off the site. At a charge of −1, it has 1 Mg at 1.84 Å and 2 Cu at 2.35 to 2.39 Å, where Se had 1 Si at 2.28 Å, 2 Cu at 2.44 Å and 1 Mg at 2.57 Å (of which 1 Si is now 3.05 Å away), and lies 1.0 Å off the site, and one Mg atom has moved 0.7 Å towards the defect's site.", "These energies put the crystal 15 meV per atom above its competing phases of other formulas, which is within the functional's error, so it is taken as level with them, which narrows the chemical potentials' range or fixes them.", "At a charge of −1 the defect can capture a hole from the valence-band top, which frees 1.36 eV. Its luminescence isn't settled, since with the atoms held the charge of 0 didn't stay on the defect, so these numbers are only for information. The atoms then move, by 5.0 amu^½ Å in mass-weighted distance, and give 0.59 eV to phonons, so the emission peaks at 0.78 eV. Of that relaxation, 0.05 eV is the correction for the cell's size, mostly for the ions' polarisation beyond it. The motion and its forces are only those within the cell. By the forces that set off that motion, the phonons' mean energy is 13 meV, and so the Huang–Rhys factor is 45. That makes the band 0.21 eV wide at half its height in the cold, and 0.41 eV at 300 K. The two states' parabolas cross 0.26 eV up, which is the classical barrier to capture without light. Any error in HSE06's gap passes into these energies. This capture is at the level (0/−1), 1.36 eV above the valence-band top and 1.32 eV below the conduction-band bottom. That isn't among the levels above, since the state at a charge of 0 misses being stable by 0.31 eV where it comes nearest. In that state, with one unpaired electron and 45% of the atoms' spin on one Si, it has 1 Mg at 1.85 Å and 2 Cu at 2.44 to 2.55 Å, where Se had 1 Si at 2.28 Å, 2 Cu at 2.44 Å and 1 Mg at 2.57 Å (of which 1 Si is now 3.00 Å away), and lies 0.7 Å off the site.", "Only the nearest neighbours are listed, so longer bonds may be left out. HSE06 often makes so wide a gap too narrow, by a few tenths of an eV or, in the widest, by over 2 eV, so levels may lie further from one edge or both than is given, and one just inside the true gap may be missed. The edges' error also passes into the formation energies of charged states, and of those with a shallow or localised carrier."], "on_the_method": {"known_error": "Twenty donors' levels were 0.15 eV from measured ones on average, but the seven deeper than 0.1 eV were 0.4 off and the worst 1.4; formation energies were 0.5 eV off for Schottky and Frenkel pairs, nearly all in halides, and a like calculation of neutral oxygen vacancies was 0.8 eV off."}}, "run_times": {"this_property": ["Our DFT code, r²SCAN single point (8 atoms, 60 k-points): 10 s on 4 vCPUs (AMD EPYC).", "Our DFT code, HSE06 single point with band energies (8 atoms, 60 k-points, bands at 3 k-points): 53 s on 16 vCPUs (AMD EPYC).", "Our DFT code, r²SCAN single point with band energies (8 atoms, 128 k-points, bands at 4 k-points): 16 s on 4 vCPUs (AMD EPYC).", "Our DFT code, r²SCAN DFPT Γ-point phonons, permittivity and Born charges with their ground state (8 atoms, 100 k-points, further k-points of its own for the field's response): 38 s on 16 vCPUs (AMD EPYC).", "pydefect, finite-size charge corrections, 14 runs: 2 to 3 s each on 4 vCPUs (AMD EPYC), summing to 29 s.", "Its runs, timed or not, include those on the perfect crystal, and any on an element, but not those behind its hull of competing phases."]}}